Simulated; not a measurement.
{"formula": "Rb2AgF3", "space_group": "C2/c", "property": "Bader charges", "method": {"name": "r²SCAN, with Bader's analysis of the density", "program": "our DFT code", "known_error": "In our tests on over 100 crystals, our DFT code's and VASP's mean charges of an element differed by 0.01 e in the median, and by about 0.3 e at most, in perchlorates, where our DFT code's match a calculation with all the electrons."}, "notes": ["Sites are numbered by element in the order of the structure's list, and are given only where an element's atoms differ by 0.05 e or more.", "A Bader charge is not an oxidation state: in a salt it's usually smaller, and in an alloy it also counts how the atoms share the space.", "Our own script averages the atoms' charges, and gives any maximum of the density on a bond between two like atoms of a non-metal or metalloid to those atoms.", "The remaining notes are on the crystal's structure and ground state.", "r²SCAN puts Cu's and Ag's filled d levels too high, so such a compound's gap is typically 1 to 2 eV too narrow, and can close."], "caution": "The crystal's structure or ground state is in some doubt; see the notes after the results.", "values": {"mean_charges_e": {"Rb": 0.89, "Ag": 0.66, "F": -0.81}, "charges_of_unlike_sites_e": {"F1": -0.85, "F2": -0.79}, "mean_basin_volumes_Å3": {"Rb": 26.0, "Ag": 23.3, "F": 17.3}}, "structure": {"cell": {"a": 12.243, "b": 6.816, "c": 6.674, "beta": 111.15}, "sites": [["Rb", "8f", 0.1565, 0.1528, 0.1778], ["Ag", "4e", 0, 0.5478, 0.25], ["F", "4e", 0, 0.8973, 0.25], ["F", "8f", 0.1751, 0.4912, 0.4569]], "relaxed_in": "r²SCAN", "starting_structure": "a calculated one from the Alexandria database"}, "ground_state": {"method": "r²SCAN", "program": "our DFT code", "energy_above_hull_meV_per_atom": 51, "magnetic_order": "none"}, "notes_on_the_results": {"notes": ["The basins leave out 2% of the cell, where the density is under 0.001 electrons per bohr³.", "The remaining notes are on the crystal's structure and ground state.", "Another structure of this formula, one built by analogy in space group Cc, lies 14 meV per atom below the crystal."]}, "run_times": {"this_property": ["Our DFT code, r²SCAN single point with Bader charges (12 atoms, 162 k-points): 29 s on 4 vCPUs (Intel Xeon)."]}}